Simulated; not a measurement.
{"series": "Core levels after adsorption of PhSH on metals with adsorbed O", "what_changes": "the metal, with its usual cover of O", "about": "These values are gathered from the members' own records, and the series may have further members that aren't given here. A pair of members is compared in the methods that have both. The methods disagree on it if two put it in opposite orders, each by more than any stated margin, and it's otherwise too close to tell if one is within that margin. Signs are counted likewise. A percentage is null where the mean size is within the margin. Agreement between methods doesn't show that they're right.", "quantities": [{"quantity": "S 2p3/2 binding energy from the Fermi level, in eV", "methods_and_checks": ["Plane-wave PAW DFT in VASP 6.6.1, as the difference of total energies with and without a core hole, corrected on a surface for the hole's periodic images. Each functional takes the same structure, which r²SCAN+rVV10 in our DFT code relaxed, mostly from a learned potential's proposal. Each element's binding energies are tied to one measured line, so the functionals' agreement on their size shows little, and it's their changes between members that test them. The runs have a frozen core, and on our test molecules r²SCAN's 2p shifts of Al, Si, P and S were on average 6 to 7% larger than all-electron PySCF's, by up to 0.6 eV, and some metals' were off by as large a share or more. A small shift whose initial- and final-state parts nearly cancel can be off by a larger one. A member with unlike atoms of an element gives the sort that its note names. Unless the quantity names an element, that atom can be of another element from one member to the next, as the one that binds comes first. Outside metals each face has its own zero, its vacuum level, so a change of binding energy between faces includes that of their potentials, and spectra wouldn't show it as it stands. Members can differ in their site and coverage, and their own records have the known errors."], "members": [{"member": "Mo(110), with half a layer of O in threefold hollows (2×1)", "note": "2p3/2 of S in PhSH, bonded to H and C, and to Mo of the surface; its sort is unchecked against measurements", "r²SCAN": 163.92, "RPBE": 163.9, "PBEsol": 163.87}, {"member": "Ru(0001), with a quarter layer of O in hcp hollows (2×2)", "note": "2p3/2 of S in PhSH, bonded to H and C, and to Ru of the surface; its sort is unchecked against measurements", "r²SCAN": 163.54, "RPBE": 163.55, "PBEsol": 163.51}], "agreement": {"margin": 0.1, "all methods": {"on_each_member's_sign": {"agree": 2, "disagree": 0}, "on_each_pair's_order": {"agree": 1, "disagree": 0}}, "RPBE against r²SCAN": {"on_each_member's_sign": {"agree": 2, "disagree": 0}, "on_each_pair's_order": {"agree": 1, "disagree": 0}, "mean_difference": -0.005, "mean_absolute_difference_as_percent_of_the_mean_size": 0.0, "mean_absolute_difference_in_changes_between_members_as_percent_of_their_mean_size": 7.9}, "PBEsol against r²SCAN": {"on_each_member's_sign": {"agree": 2, "disagree": 0}, "on_each_pair's_order": {"agree": 1, "disagree": 0}, "mean_difference": -0.04, "mean_absolute_difference_as_percent_of_the_mean_size": 0.0, "mean_absolute_difference_in_changes_between_members_as_percent_of_their_mean_size": 5.3}}}, {"quantity": "shift from free PhSH's S bonded to H and C, in eV", "methods_and_checks": ["Plane-wave PAW DFT in VASP 6.6.1, as the difference of total energies with and without a core hole, corrected on a surface for the hole's periodic images. Each functional takes the same structure, which r²SCAN+rVV10 in our DFT code relaxed, mostly from a learned potential's proposal. Each element's binding energies are tied to one measured line, so the functionals' agreement on their size shows little, and it's their changes between members that test them. The runs have a frozen core, and on our test molecules r²SCAN's 2p shifts of Al, Si, P and S were on average 6 to 7% larger than all-electron PySCF's, by up to 0.6 eV, and some metals' were off by as large a share or more. A small shift whose initial- and final-state parts nearly cancel can be off by a larger one. A member with unlike atoms of an element gives the sort that its note names. Unless the quantity names an element, that atom can be of another element from one member to the next, as the one that binds comes first. Outside metals each face has its own zero, its vacuum level, so a change of binding energy between faces includes that of their potentials, and spectra wouldn't show it as it stands. Members can differ in their site and coverage, and their own records have the known errors."], "members": [{"member": "Mo(110), with half a layer of O in threefold hollows (2×1)", "note": "2p3/2 of S in PhSH, bonded to H and C, and to Mo of the surface; counted from free PhSH's S bonded to H and C; its sort is unchecked against measurements", "r²SCAN": -0.39, "RPBE": -0.55, "PBEsol": -0.41}, {"member": "Ru(0001), with a quarter layer of O in hcp hollows (2×2)", "note": "2p3/2 of S in PhSH, bonded to H and C, and to Ru of the surface; counted from free PhSH's S bonded to H and C; its sort is unchecked against measurements", "r²SCAN": -0.66, "RPBE": -0.78, "PBEsol": -0.62}], "agreement": {"margin": 0.1, "all methods": {"on_each_member's_sign": {"agree": 2, "disagree": 0}, "on_each_pair's_order": {"agree": 1, "disagree": 0}}, "RPBE against r²SCAN": {"on_each_member's_sign": {"agree": 2, "disagree": 0}, "on_each_pair's_order": {"agree": 1, "disagree": 0}, "mean_difference": -0.14, "mean_absolute_difference_as_percent_of_the_mean_size": 26.7, "mean_absolute_difference_in_changes_between_members_as_percent_of_their_mean_size": 14.8}, "PBEsol against r²SCAN": {"on_each_member's_sign": {"agree": 2, "disagree": 0}, "on_each_pair's_order": {"agree": 1, "disagree": 0}, "mean_difference": 0.01, "mean_absolute_difference_as_percent_of_the_mean_size": 5.7, "mean_absolute_difference_in_changes_between_members_as_percent_of_their_mean_size": 22.2}}}, {"quantity": "C 1s binding energy from the Fermi level, in eV", "methods_and_checks": ["Plane-wave PAW DFT in VASP 6.6.1, as the difference of total energies with and without a core hole, corrected on a surface for the hole's periodic images. Each functional takes the same structure, which r²SCAN+rVV10 in our DFT code relaxed, mostly from a learned potential's proposal. Each element's binding energies are tied to one measured line, so the functionals' agreement on their size shows little, and it's their changes between members that test them. The runs have a frozen core, and on our test molecules r²SCAN's 2p shifts of Al, Si, P and S were on average 6 to 7% larger than all-electron PySCF's, by up to 0.6 eV, and some metals' were off by as large a share or more. A small shift whose initial- and final-state parts nearly cancel can be off by a larger one. A member with unlike atoms of an element gives the sort that its note names. Unless the quantity names an element, that atom can be of another element from one member to the next, as the one that binds comes first. Outside metals each face has its own zero, its vacuum level, so a change of binding energy between faces includes that of their potentials, and spectra wouldn't show it as it stands. Members can differ in their site and coverage, and their own records have the known errors."], "members": [{"member": "Mo(110), with half a layer of O in threefold hollows (2×1)", "note": "1s of C in PhSH, bonded to 2 C and S; its sort is unchecked against measurements", "r²SCAN": 285.11, "RPBE": 285.03, "PBEsol": 285.13}, {"member": "Ru(0001), with a quarter layer of O in hcp hollows (2×2)", "note": "1s of C in PhSH, bonded to 2 C and S; its sort is unchecked against measurements", "r²SCAN": 284.75, "RPBE": 284.71, "PBEsol": 284.78}], "agreement": {"margin": 0.1, "all methods": {"on_each_member's_sign": {"agree": 2, "disagree": 0}, "on_each_pair's_order": {"agree": 1, "disagree": 0}}, "RPBE against r²SCAN": {"on_each_member's_sign": {"agree": 2, "disagree": 0}, "on_each_pair's_order": {"agree": 1, "disagree": 0}, "mean_difference": -0.06, "mean_absolute_difference_as_percent_of_the_mean_size": 0.0, "mean_absolute_difference_in_changes_between_members_as_percent_of_their_mean_size": 11.1}, "PBEsol against r²SCAN": {"on_each_member's_sign": {"agree": 2, "disagree": 0}, "on_each_pair's_order": {"agree": 1, "disagree": 0}, "mean_difference": 0.025, "mean_absolute_difference_as_percent_of_the_mean_size": 0.0, "mean_absolute_difference_in_changes_between_members_as_percent_of_their_mean_size": 2.8}}}, {"quantity": "shift from free PhSH's C bonded to 2 C and S, in eV", "methods_and_checks": ["Plane-wave PAW DFT in VASP 6.6.1, as the difference of total energies with and without a core hole, corrected on a surface for the hole's periodic images. Each functional takes the same structure, which r²SCAN+rVV10 in our DFT code relaxed, mostly from a learned potential's proposal. Each element's binding energies are tied to one measured line, so the functionals' agreement on their size shows little, and it's their changes between members that test them. The runs have a frozen core, and on our test molecules r²SCAN's 2p shifts of Al, Si, P and S were on average 6 to 7% larger than all-electron PySCF's, by up to 0.6 eV, and some metals' were off by as large a share or more. A small shift whose initial- and final-state parts nearly cancel can be off by a larger one. A member with unlike atoms of an element gives the sort that its note names. Unless the quantity names an element, that atom can be of another element from one member to the next, as the one that binds comes first. Outside metals each face has its own zero, its vacuum level, so a change of binding energy between faces includes that of their potentials, and spectra wouldn't show it as it stands. Members can differ in their site and coverage, and their own records have the known errors."], "members": [{"member": "Mo(110), with half a layer of O in threefold hollows (2×1)", "note": "1s of C in PhSH, bonded to 2 C and S; counted from free PhSH's C bonded to 2 C and S; its sort is unchecked against measurements", "r²SCAN": -0.95, "RPBE": -1.08, "PBEsol": -0.97}, {"member": "Ru(0001), with a quarter layer of O in hcp hollows (2×2)", "note": "1s of C in PhSH, bonded to 2 C and S; counted from free PhSH's C bonded to 2 C and S; its sort is unchecked against measurements", "r²SCAN": -1.19, "RPBE": -1.29, "PBEsol": -1.17}], "agreement": {"margin": 0.1, "all methods": {"on_each_member's_sign": {"agree": 2, "disagree": 0}, "on_each_pair's_order": {"agree": 1, "disagree": 0}}, "RPBE against r²SCAN": {"on_each_member's_sign": {"agree": 2, "disagree": 0}, "on_each_pair's_order": {"agree": 1, "disagree": 0}, "mean_difference": -0.115, "mean_absolute_difference_as_percent_of_the_mean_size": 10.7, "mean_absolute_difference_in_changes_between_members_as_percent_of_their_mean_size": 12.5}, "PBEsol against r²SCAN": {"on_each_member's_sign": {"agree": 2, "disagree": 0}, "on_each_pair's_order": {"agree": 1, "disagree": 0}, "mean_difference": 0.0, "mean_absolute_difference_as_percent_of_the_mean_size": 1.9, "mean_absolute_difference_in_changes_between_members_as_percent_of_their_mean_size": 16.7}}}, {"quantity": "shift from free PhSH's C bonded to H and 2 C, in eV", "methods_and_checks": ["Plane-wave PAW DFT in VASP 6.6.1, as the difference of total energies with and without a core hole, corrected on a surface for the hole's periodic images. Each functional takes the same structure, which r²SCAN+rVV10 in our DFT code relaxed, mostly from a learned potential's proposal. Each element's binding energies are tied to one measured line, so the functionals' agreement on their size shows little, and it's their changes between members that test them. The runs have a frozen core, and on our test molecules r²SCAN's 2p shifts of Al, Si, P and S were on average 6 to 7% larger than all-electron PySCF's, by up to 0.6 eV, and some metals' were off by as large a share or more. A small shift whose initial- and final-state parts nearly cancel can be off by a larger one. A member with unlike atoms of an element gives the sort that its note names. Unless the quantity names an element, that atom can be of another element from one member to the next, as the one that binds comes first. Outside metals each face has its own zero, its vacuum level, so a change of binding energy between faces includes that of their potentials, and spectra wouldn't show it as it stands. Members can differ in their site and coverage, and their own records have the known errors."], "members": [{"member": "Mo(110), with half a layer of O in threefold hollows (2×1)", "note": "1s of C in PhSH, bonded to H and 2 C; counted from free PhSH's C bonded to H and 2 C (the one at 290.37 eV in r²SCAN, 1.39 and 1.39 Å from its heavy neighbours); its sort is unchecked against measurements. Of its like atoms that share a line, only the one with the hole gives the shift. They differ in the gas, so a step to another member can include a change of atom.", "r²SCAN": -0.83, "RPBE": -0.97, "PBEsol": -0.85}, {"member": "Ru(0001), with a quarter layer of O in hcp hollows (2×2)", "note": "1s of C in PhSH, bonded to H and 2 C; counted from free PhSH's C bonded to H and 2 C (the one at 290.37 eV in r²SCAN, 1.39 and 1.39 Å from its heavy neighbours); its sort is unchecked against measurements. Of its like atoms that share a line, only the one with the hole gives the shift. They differ in the gas, so a step to another member can include a change of atom.", "r²SCAN": -0.78, "RPBE": -0.89, "PBEsol": -0.77}], "agreement": {"margin": 0.1, "all methods": {"on_each_member's_sign": {"agree": 2, "disagree": 0}, "on_each_pair's_order": {"agree": 0, "disagree": 0, "too_close_to_tell": 1}}, "RPBE against r²SCAN": {"on_each_member's_sign": {"agree": 2, "disagree": 0}, "on_each_pair's_order": {"agree": 0, "disagree": 0, "too_close_to_tell": 1}, "mean_difference": -0.125, "mean_absolute_difference_as_percent_of_the_mean_size": 15.5, "mean_absolute_difference_in_changes_between_members_as_percent_of_their_mean_size": null}, "PBEsol against r²SCAN": {"on_each_member's_sign": {"agree": 2, "disagree": 0}, "on_each_pair's_order": {"agree": 0, "disagree": 0, "too_close_to_tell": 1}, "mean_difference": -0.005, "mean_absolute_difference_as_percent_of_the_mean_size": 1.9, "mean_absolute_difference_in_changes_between_members_as_percent_of_their_mean_size": null}}}, {"quantity": "shift from the substrate's own line, of a surface atom that the species has changed, in eV", "methods_and_checks": ["Plane-wave PAW DFT in VASP 6.6.1, as the difference of total energies with and without a core hole, corrected on a surface for the hole's periodic images. Each functional takes the same structure, which r²SCAN+rVV10 in our DFT code relaxed, mostly from a learned potential's proposal. Each element's binding energies are tied to one measured line, so the functionals' agreement on their size shows little, and it's their changes between members that test them. The runs have a frozen core, and on our test molecules r²SCAN's 2p shifts of Al, Si, P and S were on average 6 to 7% larger than all-electron PySCF's, by up to 0.6 eV, and some metals' were off by as large a share or more. A small shift whose initial- and final-state parts nearly cancel can be off by a larger one. A member with unlike atoms of an element gives the sort that its note names. Unless the quantity names an element, that atom can be of another element from one member to the next, as the one that binds comes first. Outside metals each face has its own zero, its vacuum level, so a change of binding energy between faces includes that of their potentials, and spectra wouldn't show it as it stands. Members can differ in their site and coverage, and their own records have the known errors."], "members": [{"member": "Mo(110), with half a layer of O in threefold hollows (2×1)", "note": "3d5/2 of surface Mo bonded to O and 10 Mo, and to S of the species; its sort is unchecked against measurements", "r²SCAN": 0.19, "RPBE": 0.14, "PBEsol": 0.15}, {"member": "Ru(0001), with a quarter layer of O in hcp hollows (2×2)", "note": "3d5/2 of surface Ru bonded to 9 Ru, and to S of the species; its sort is unchecked against measurements", "r²SCAN": -0.36, "RPBE": -0.33, "PBEsol": -0.31}], "agreement": {"margin": 0.1, "all methods": {"on_each_member's_sign": {"agree": 2, "disagree": 0}, "on_each_pair's_order": {"agree": 1, "disagree": 0}}, "RPBE against r²SCAN": {"on_each_member's_sign": {"agree": 2, "disagree": 0}, "on_each_pair's_order": {"agree": 1, "disagree": 0}, "mean_difference": -0.01, "mean_absolute_difference_as_percent_of_the_mean_size": 14.5, "mean_absolute_difference_in_changes_between_members_as_percent_of_their_mean_size": 14.5}, "PBEsol against r²SCAN": {"on_each_member's_sign": {"agree": 2, "disagree": 0}, "on_each_pair's_order": {"agree": 1, "disagree": 0}, "mean_difference": 0.005, "mean_absolute_difference_as_percent_of_the_mean_size": 16.4, "mean_absolute_difference_in_changes_between_members_as_percent_of_their_mean_size": 16.4}}}]}